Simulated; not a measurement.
{"material": "amorphous Si₆₂Al₃₈ oxynitride with 43% N", "family": "silicate glasses and oxynitrides", "design": {"base": "Al", "second": "Si", "second_percent": 62, "third": null, "third_percent": 0, "fourth": null, "fourth_percent": 0, "nitrogen": 43}, "nominal_atomic_percent": {"Al": 15.26, "N": 25.73, "O": 34.11, "Si": 24.9}, "method": "One cell of this glass, which learned potentials quenched from the melt and DFT then relaxed. One cell's values scatter about the glass's. Springs kept the hot anions from pairing. So fast a quench leaves more disorder than a real glass has, and the composition may really crystallise or unmix. VASP then calculated the cells in r²SCAN+rVV10 at one k-point, without spin. A cell counts as relaxed if no force is over 0.15 eV/Å. A learned potential proposes how the ions follow a strain or a field, and directions in which it slides are pinned. That can leave one cell's modulus a fifth too high. The moduli are Voigt's averages, an upper bound. Neighbours are counted within 1.32 times the cation's usual distance to its three nearest anions, and their means are over the cations. The mean bond length averages each kind of bond's median. The formation energy is from the elements' crystals and molecules, whose runs had their own cutoff and k-meshes, with no correction. The electrons' responses are plain r²SCAN's. The spectrum is of independent electrons on a finer mesh, with the empty bands raised by HSE06's shift. Tauc's line is fitted where α is 30,000 to 200,000 per cm, and no gap is given where it ends well below the cells' lowest transitions. The index is at 633 nm, from ε∞ in a finite field, with that spectrum's dispersion.", "check_against_measurements": {"summary": "Against measurements on dense films and bulk glasses of oxides and oxynitrides, this method's mean error, and its root-mean-square error in a change, were: density 1% low and 5% (45 cases); Young's modulus 18% low and 21% (29 cases); index 1% high and 3% (34 cases); dielectric constant κ 3% low and 37% (76 cases); Tauc gap 13% low and 23% (31 cases, and 1 with no value). Over amorphous materials of all sorts, they were 1% high and 2% for 50 bond lengths, and 1% high and 13% for 53 coordination numbers. No formation energy or thermal conductivity was compared.", "properties": {"density": {"bar": "met", "least_change_taken_as_resolved": "12%"}, "Young's modulus": {"bar": "missed, with an error in a change of 21% (23% among films), against a bar of 11% and 64% for predicting no change", "least_change_taken_as_resolved": "26%"}, "refractive index": {"bar": "missed, with an error in a change of 4.1% among films, against a bar of 3.5% and 19% for predicting no change", "least_change_taken_as_resolved": "7%"}, "dielectric constant κ": {"bar": "missed, with an error in a change of 37% (45% among films), against a bar of 15% and 90% for predicting no change", "least_change_taken_as_resolved": "45%"}, "Tauc gap": {"bar": "missed, with an error in a change of 23%, against a bar of 9% and 39% for predicting no change", "least_change_taken_as_resolved": "26%"}, "mean bond length": {"bar": "missed, with an error in a change of 2.7% among films, against a bar of 2% and 22% for predicting no change", "least_change_taken_as_resolved": "4%"}, "mean coordination number": {"bar": "missed, with an error in a change of 13% (15% among films), against a bar of 10% and 69% for predicting no change", "least_change_taken_as_resolved": "17%"}}}, "atoms_in_the_cell": {"Al": 15, "N": 25, "O": 33, "Si": 24}, "density_g_per_cm3": 2.895, "youngs_modulus_gpa": 180.027, "mean_coordination": 4.154, "mean_bond_length_angstrom": 1.746, "formation_energy_ev_per_atom": -2.167, "static_dielectric_constant": 7.401, "refractive_index": 1.788, "tauc_gap_ev": 4.93, "bulk_modulus_gpa": 123.779, "shear_modulus_gpa": 71.576, "electronic_dielectric_constant": 3.13, "hse06_gap_between_levels_at_gamma_ev": 4.667, "failures": [], "structure_from_the_learned_potential": {"cubic_cell_side_angstrom": 10.405, "positions_angstrom": {"Al": [[0.122, 0.016, 8.248], [5.503, 3.059, 8.938], [6.668, 7.283, 2.283], [2.735, 9.782, 4.114], [0.172, 2.794, 9.485], [7.749, 4.277, 8.8], [6.989, 2.51, 1.239], [0.087, 8.744, 5.475], [9.406, 7.147, 2.988], [7.345, 1.72, 4.471], [4.157, 9.086, 1.281], [2.595, 9.741, 7.266], [2.691, 4.279, 5.602], [3.477, 7.334, 9.373], [6.686, 7.114, 9.687]], "N": [[8.11, 3.139, 2.736], [7.484, 0.767, 0.672], [10.131, 6.7, 9.767], [0.457, 2.596, 3.188], [9.859, 9.617, 9.983], [2.905, 9.139, 2.453], [0.341, 1.86, 7.882], [1.391, 4.207, 9.804], [5.954, 2.158, 5.662], [9.906, 2.017, 0.597], [5.504, 7.06, 6.26], [3.866, 2.97, 9.852], [5.163, 1.423, 8.251], [6.977, 8.928, 9.578], [0.885, 9.42, 6.957], [6.737, 4.725, 4.983], [7.969, 3.185, 7.356], [4.649, 0.019, 0.127], [9.53, 4.418, 4.74], [0.328, 7.744, 1.809], [8.984, 1.802, 5.352], [2.758, 3.435, 7.34], [5.793, 4.405, 7.697], [8.654, 0.406, 7.924], [5.214, 6.533, 3.279]], "O": [[3.183, 0.963, 6.483], [2.541, 1.035, 3.985], [5.561, 9.947, 6.377], [1.496, 5.52, 5.59], [2.685, 2.445, 1.725], [5.202, 6.766, 8.857], [8.883, 8.208, 7.825], [8.107, 5.952, 3.01], [6.824, 3.427, 10.071], [1.307, 8.652, 4.194], [9.85, 5.892, 7.084], [3.295, 5.665, 8.432], [9.39, 4.185, 9.434], [9.15, 9.55, 4.803], [5.911, 8.927, 1.644], [3.949, 4.822, 1.383], [7.124, 0.301, 3.565], [9.491, 10.383, 2.3], [7.776, 6.076, 8.661], [2.514, 0.516, 8.81], [9.916, 7.061, 4.756], [8.061, 8.316, 2.841], [2.973, 3.609, 4.025], [4.212, 5.195, 5.805], [6.845, 6.449, 0.81], [3.795, 8.543, 7.893], [1.147, 2.663, 5.619], [3.448, 8.978, 5.535], [2.487, 6.494, 2.813], [5.347, 2.604, 1.775], [1.935, 8.142, 9.896], [4.029, 7.299, 0.769], [10.111, 4.644, 1.452]], "Si": [[8.44, 9.813, 3.417], [6.324, 9.974, 0.37], [8.053, 4.567, 3.838], [3.99, 3.22, 1.197], [10.336, 5.671, 5.545], [4.877, 5.84, 7.464], [10.18, 2.808, 4.724], [6.61, 3.612, 6.367], [0.421, 8.107, 0.116], [4.73, 8.547, 6.454], [3.944, 6.246, 2.124], [5.424, 5.925, 4.867], [9.248, 6.716, 8.296], [8.327, 9.442, 8.766], [0.051, 5.113, 10.32], [9.802, 3.074, 1.968], [1.754, 7.965, 2.728], [2.765, 4.103, 8.873], [9.191, 0.471, 0.775], [1.877, 2.076, 6.972], [5.039, 1.089, 6.624], [2.19, 2.413, 3.276], [8.946, 1.817, 7.071], [3.949, 1.061, 9.4]]}}, "structure_relaxed_by_dft": {"cubic_cell_side_angstrom": 10.393, "positions_angstrom": {"Al": [[0.128, 0.021, 8.25], [5.493, 3.056, 8.931], [6.666, 7.256, 2.278], [2.735, 9.765, 4.102], [0.164, 2.797, 9.474], [7.729, 4.278, 8.791], [6.979, 2.5, 1.239], [0.078, 8.742, 5.472], [9.394, 7.134, 2.986], [7.341, 1.732, 4.44], [4.152, 9.071, 1.273], [2.603, 9.728, 7.23], [2.685, 4.27, 5.6], [3.476, 7.336, 9.356], [6.679, 7.102, 9.67]], "N": [[8.102, 3.125, 2.745], [7.478, 0.765, 0.667], [10.111, 6.697, 9.759], [0.463, 2.596, 3.19], [9.848, 9.608, 9.973], [2.892, 9.129, 2.439], [0.337, 1.866, 7.873], [1.385, 4.207, 9.791], [5.956, 2.164, 5.639], [9.897, 2.015, 0.601], [5.504, 7.053, 6.251], [3.854, 2.961, 9.848], [5.155, 1.427, 8.234], [6.973, 8.914, 9.561], [0.885, 9.435, 6.941], [6.73, 4.725, 4.978], [7.966, 3.186, 7.35], [4.641, 0.014, 0.118], [9.524, 4.418, 4.728], [0.322, 7.724, 1.806], [8.976, 1.797, 5.339], [2.766, 3.43, 7.34], [5.8, 4.407, 7.706], [8.645, 0.411, 7.918], [5.205, 6.52, 3.273]], "O": [[3.198, 0.966, 6.475], [2.528, 1.03, 3.998], [5.573, 9.94, 6.366], [1.504, 5.524, 5.587], [2.68, 2.425, 1.724], [5.197, 6.776, 8.837], [8.885, 8.197, 7.808], [8.088, 5.945, 3.004], [6.816, 3.412, 10.064], [1.302, 8.644, 4.198], [9.844, 5.862, 7.083], [3.29, 5.665, 8.429], [9.369, 4.181, 9.434], [9.118, 9.535, 4.813], [5.904, 8.898, 1.631], [3.929, 4.811, 1.381], [7.1, 0.302, 3.554], [9.474, 10.371, 2.305], [7.763, 6.071, 8.644], [2.507, 0.529, 8.781], [9.896, 7.056, 4.758], [8.045, 8.3, 2.841], [2.981, 3.607, 4.019], [4.211, 5.183, 5.812], [6.846, 6.426, 0.801], [3.795, 8.544, 7.884], [1.154, 2.68, 5.623], [3.457, 8.971, 5.524], [2.475, 6.48, 2.82], [5.342, 2.599, 1.788], [1.937, 8.134, 9.882], [4.017, 7.281, 0.766], [10.1, 4.644, 1.463]], "Si": [[8.418, 9.798, 3.419], [6.316, 9.961, 0.364], [8.042, 4.561, 3.835], [3.985, 3.208, 1.2], [10.329, 5.666, 5.539], [4.865, 5.832, 7.456], [10.173, 2.806, 4.723], [6.606, 3.612, 6.364], [0.421, 8.1, 0.118], [4.743, 8.541, 6.447], [3.931, 6.235, 2.125], [5.419, 5.919, 4.864], [9.238, 6.702, 8.284], [8.319, 9.43, 8.75], [0.047, 5.113, 10.316], [9.796, 3.07, 1.97], [1.745, 7.956, 2.726], [2.763, 4.102, 8.869], [9.181, 0.471, 0.777], [1.882, 2.07, 6.976], [5.047, 1.096, 6.606], [2.188, 2.406, 3.278], [8.933, 1.816, 7.058], [3.945, 1.062, 9.383]]}}, "run_times": ["melt and quench on the learned potential PET-MAD-S 1.6 (with VASP's single points, to correct its pressure), 6 runs (95 to 97 atoms): 6,098 to 6,372 s each on 4 vCPUs (AMD EPYC).", "r²SCAN+rVV10 relaxation in VASP, 6 runs (95 to 97 atoms): 153 to 319 s each on 16 vCPUs (AMD EPYC, Intel Xeon).", "r²SCAN response to a field in VASP, 4 runs (97 atoms): 592 to 985 s each on 16 vCPUs (AMD EPYC).", "r²SCAN+rVV10 force constants in VASP, 4 runs (97 atoms): 387 to 951 s each on 16 vCPUs (AMD EPYC, Intel Xeon).", "r²SCAN+rVV10 elastic constants in VASP, 6 runs (95 to 97 atoms): 512 to 832 s each on 16 vCPUs (AMD EPYC, Intel Xeon).", "HSE06 levels in VASP, 4 runs (97 atoms): 96 to 116 s each on 16 vCPUs (AMD EPYC, Intel Xeon).", "r²SCAN optical spectrum in VASP, 4 runs (97 atoms): 334 to 482 s each on 16 vCPUs (AMD EPYC, Intel Xeon)."]}